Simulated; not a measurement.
{"formula": "Pd12Ag3Ge", "space_group": "P4/mmm", "property": "orbital make-up of the electronic states", "method": {"name": "r²SCAN, with Löwdin's projections of the states", "program": "our DFT code", "known_error": "In our tests on 61 crystals, our DFT code and VASP agreed within 0.05 eV on a centre and 1 point on a share nine times in ten, but another choice of orbitals often changes a share by 10 to 60% of itself, and typically moves a centre by 0.1 eV, or by 0.3 for an early metal's d and 0.7 for a metal's p."}, "notes": ["Our DFT code projects the states on free atoms' orbitals, made orthogonal by Löwdin's method, and our own script averages over energy, so counts and shares are approximate.", "A shell's centre is the mean energy of the middle 80% of its filled states, over all its element's atoms, and its marks are the means around their 10% and 90% points. Its count includes its share of the bonds, so a formally empty shell has one too.", "Energies are from the Fermi level, and states are counted down to −12 eV, or −17 for Ge 4s and Ge 4p. A shell may have gaps between its marks, so its centre is a mean and needn't be a level. Weight in a distant band can pull a mark far out, and the centre too.", "Densities of states are of both spins, and are converged to about 5%, except beside narrow peaks and in dips. Those at the Fermi level are averaged over about 0.1 eV, so beside a steep edge they take in its tail.", "The rest of the states lies in shells that aren't named, such as most elements' outer s, or in no orbital, as between the atoms. Most metals' empty p shells aren't projected on, so their neighbours' counts and shares take in part of that weight."], "caution": "The crystal's structure or ground state is in some doubt; see the notes after the results.", "structure": {"cell": {"a": 3.995, "c": 15.323}, "sites": [["Pd", "1a", 0, 0, 0], ["Pd", "1b", 0, 0, 0.5], ["Pd", "2g", 0, 0, 0.2538], ["Pd", "4i", 0, 0.5, 0.1269], ["Pd", "4i", 0, 0.5, 0.3828], ["Ag", "1c", 0.5, 0.5, 0], ["Ag", "2h", 0.5, 0.5, 0.254], ["Ge", "1d", 0.5, 0.5, 0.5]], "relaxed_in": "r²SCAN", "starting_structure": "a calculated one from the Alexandria database"}, "values": {"filled_shells": {"Pd 4d": {"electrons_per_atom": 9.3, "centre_eV": -2.4, "lower_mark_eV": -4.7, "upper_mark_eV": -0.6}, "Ag 4d": {"electrons_per_atom": 9.8, "centre_eV": -4.26, "lower_mark_eV": -5.2, "upper_mark_eV": -1.9}, "Ge 4s": {"electrons_per_atom": 1.5, "centre_eV": -8.92, "lower_mark_eV": -10.4, "upper_mark_eV": -1.4}, "Ge 4p": {"electrons_per_atom": 2.5, "centre_eV": -4.48, "lower_mark_eV": -6.0, "upper_mark_eV": -1.5}}, "states_at_the_fermi_level_per_eV_per_atom": 1.03, "mean_states_per_eV_per_atom_in_ranges_from_the_fermi_level": {"−1.5 to 0 eV": 1.66, "−0.3 to 0 eV": 1.13, "0 to 0.3 eV": 0.7, "0 to 1.5 eV": 0.36}, "shares_at_the_fermi_level_percent": {"Pd 4d": 84, "Ag 4d": 2, "Ge 4p": 2, "Ge 4s": 1, "the rest": 11}, "states_at_the_fermi_level_per_eV_per_atom_of_its_element": {"Pd 4d": 1.15, "Ag 4d": 0.11, "Ge 4s": 0.22, "Ge 4p": 0.31}}, "ground_state": {"method": "r²SCAN", "program": "our DFT code", "energy_above_hull_meV_per_atom": 42, "magnetic_order": "ferromagnetic", "kind_of_order_is_decided_in_this_method": false}, "notes_on_the_results": {"notes": ["Within 1.5 eV of the Fermi level the density of states, per eV and atom and averaged over about 0.1 eV, is highest (2.32) at −0.80 eV. Within 1.5 eV of the Fermi level it is lowest (0.21) at +0.55 eV.", "The remaining notes are on the crystal's structure and ground state.", "The magnetic order is undecided, since the lowest states are too close to rank with confidence. DFT often gives a metal weak moments that the real one lacks, so this one's may not be real."]}, "run_times": {"this_property": ["Our DFT code, r²SCAN single point with density of states, 3 runs (16 atoms, 1,445-point k-mesh for the density of states, spin-polarised): from 51 s (243 k-points) to 4.1 min (784 k-points) on 16 vCPUs, summing to 7.5 min."]}}